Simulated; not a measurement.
{"film": "amorphous In–Ga–Zn oxide (In:Ga:Zn = 1:2:1)", "defect": "an oxygen vacancy", "method": "Plane-wave PAW DFT in VASP 6.6.1, with the potentials In_d, Ga_d_GW, Zn, O and H, at 450 eV, in a periodic amorphous cell of about 72 metal atoms, made self-consistent at the one k-point (¼, ¼, ¼). Each run begins with a rough one in PBEsol, which in a charged cell gives a BRMIX warning, as it starts from neutral atoms. Every run is a single point at a structure that r²SCAN relaxed in our DFT code, in a cell that a learned potential had quenched. A defect's structure is a minimum from a search about one site. It needn't be the lowest there, nor its charge the stable one. The cell has one defect for about 100 O, and a uniform background cancels any charge. Its O are matched to the perfect film's by the least movement, which also names any vacant site, and a distance from the defect is from the nearest of that site and its H. r²SCAN and LAK are meta-GGAs, and HSE06 is a screened hybrid. A hyperfine coupling, as ESR or ENDOR sees it, is between the cell's one unpaired electron and a nucleus, with the atoms at rest, scalar relativity and no spin–orbit coupling. It has an isotropic (Fermi contact) part and a dipolar one, and its principal values include both. The core's polarisation is included for O, and left out for the metals. The nuclear g-factors are 5.586 for ¹H, −0.758 for ¹⁷O, 1.231 for ¹¹⁵In, 1.344 for ⁶⁹Ga and 0.350 for ⁶⁷Zn, from PySCF's table. An atom's spin is that within its own sphere, so the atoms' spins add up to less than one, and H's small sphere holds only about 37% of a neutral H atom's. The spread is the share of the atoms over which the spin lies, by the participation ratio of their spins' sizes. The pattern's standard deviation is that in field of all the ESR lines together, resolved splittings included, from the couplings of all the cell's In, Ga and H, taken as those isotopes, over all directions, at a g of 2 and in a much greater field. It isn't one line's width, and where one nucleus gives most of it, ESR may see separate lines. In, Ga and Zn count as bonded to O within 2.65, 2.35 and 2.5 Å, and to H within 2.45, 2.2 and 2.25, and H to O within 1.3.", "film's_making": "The film is modelled by 8 cubic, periodic and stoichiometric cells of 171 atoms, with no surface and no hydrogen of their own. A learned potential cooled each from a melt, at 10 K/ps from 1,900 to 700 K, at no pressure. r²SCAN relaxed the cells to zero pressure, though a cube keeps a shear stress of about 1 GPa, and aged them: it put a vacancy (neutral, and +2) or a proton at each O, or a hydride beside each metal atom, relaxed, undid that and relaxed again, and kept any form that was over 0.04 eV lower with no O–O or metal–metal bond. A wider search can still find lower ones. A sputtered or ALD film isn't made so, and its structure may differ.", "known_errors": "Such a form is almost never the stable one, and many sites have none. Of about 2,100, 99% lay over the mean of the two neighbouring charges in HSE06, and a neutral H atom by 1.7 to 3.2 eV. In eight small radicals in r²SCAN, each element's largest principal values were on average within 3% of those of PySCF with all electrons. In another, whose spin lies in a p orbital of O, r²SCAN's isotropic part there was 50% too large, and HSE06's 4%. At a Zn with spin in its d shell, the core's term that is left out can exceed the isotropic coupling. In six defects' cells in r²SCAN, four k-points moved the largest isotropic coupling by at most 3%, though in three the gap closed, so a larger cell, which wasn't tried, might not hold the electron so. LAK's and HSE06's values are at r²SCAN's structure, and would differ at their own. No second code has repeated a film.", "lab_check": "Against the largest principal values at ten nuclei, of interstitial Zn in ZnSe, H in CaF₂, muonium in MgO and the radicals ZnH, GaO and InO, HSE06's median miss was 5%, with eight within 30%, which passes our bars of 15% and three quarters. r²SCAN's was 5%, and LAK's 6%. But the only Ga and In among them, in GaO and InO, were 46 and 68% too small in HSE06, 30 and 44% in r²SCAN, and 10 and 12% in LAK. We found no measured coupling of a vacancy, or in a film.", "series": "Hyperfine couplings: oxygen vacancies in amorphous In–Ga–Zn oxide (In:Ga:Zn = 1:2:1)", "cell": {"name": "cell 2, site 126", "atoms_with_no_defect": "In18 Ga36 Zn18 O99", "side_Å": 12.88, "film's_density_g/cm³": 5.66}, "charge": "+1", "metals_about_the_vacant_site_in_the_perfect_film": "In3", "atoms_within_4_Å_of_the_defect_or_described_below,_by_their_numbers_in_this_cell,_xyz_in_Å": "the vacant site: 0.00 0.00 0.00; In 16: 1.90 0.46 -0.05; In 12: -0.44 2.18 0.13; O 79: 1.48 -1.57 -0.92; O 162: -2.12 -0.76 -1.48; In 11: -0.51 -2.16 -1.63; O 117: 1.37 2.33 -1.24; O 83: 1.38 2.62 1.23; O 130: -1.62 2.36 -1.53; O 109: -2.02 2.06 1.50; Ga 38: -2.16 0.87 -2.40; O 136: -0.47 -3.48 -0.08; O 84: 3.14 0.16 1.57; O 125: 3.20 0.40 -1.89; O 123: -1.13 -0.51 3.67; Ga 23: 3.14 -1.48 -1.82; Ga 28: 2.19 3.71 -0.19", "about_this_form": ["The perfect film here is a lower form of the cell, to which the search for this defect led."], "electrons": "one more than O²⁻, OH⁻, H⁻ and H₂ need", "energy_over_the_mean_of_the_two_neighbouring_charges'_forms_in_HSE06_in_dft,_which_is_positive_if_this_form_is_never_the_stable_one_eV": 0.02, "spin's_spread": {"r²SCAN": 0.052, "LAK": 0.05, "HSE06": 0.043}, "atom_with_the_most_spin_in_its_sphere": {"r²SCAN": "In 16", "LAK": "In 16", "HSE06": "In 16"}, "nuclei,_which_are_any_H_and_the_atoms_with_the_most_spin_or_contact_density": [{"nucleus": "¹¹⁵In of atom 16", "neighbours": "O at 2.05, 2.24, 2.26, 2.29 and 2.57 Å; nearest metal Ga at 2.90 Å", "from_the_defect_Å": 1.96, "in_the_perfect_film": "O at 2.05, 2.06, 2.19, 2.29, 2.41 and 2.48 Å; nearest metal Ga at 2.94 Å", "moved_from_there_Å": 0.12, "spin_in_s,_p_and_d": {"r²SCAN": "0.092 0.053 0.007", "LAK": "0.096 0.058 0.005", "HSE06": "0.110 0.053 0.009"}, "isotropic_coupling_MHz": {"r²SCAN": 2895, "LAK": 2821, "HSE06": 3122}, "principal_values_MHz": {"r²SCAN": [2831, 2837, 3018], "LAK": [2750, 2757, 2955], "HSE06": [3052, 3059, 3257]}}, {"nucleus": "¹¹⁵In of atom 12", "neighbours": "O at 2.05, 2.09, 2.17, 2.17 and 2.28 Å; nearest metal In at 2.92 Å", "from_the_defect_Å": 2.22, "in_the_perfect_film": "O at 2.06, 2.08, 2.10, 2.23, 2.25 and 2.26 Å; nearest metal In at 3.00 Å", "moved_from_there_Å": 0.17, "spin_in_s,_p_and_d": {"r²SCAN": "0.035 0.039 0.012", "LAK": "0.035 0.042 0.011", "HSE06": "0.041 0.040 0.012"}, "isotropic_coupling_MHz": {"r²SCAN": 1029, "LAK": 988, "HSE06": 1117}, "principal_values_MHz": {"r²SCAN": [979, 982, 1127], "LAK": [933, 936, 1094], "HSE06": [1062, 1065, 1222]}}, {"nucleus": "¹⁷O of atom 117", "neighbours_(and_how_many_O_each_metal_has)": "Ga at 1.92 Å (5 O), Zn at 1.94 Å (5 O), In at 2.28 Å (5 O), In at 2.29 Å (5 O)", "from_the_defect_Å": 2.97, "in_the_perfect_film": "Zn at 1.89 Å (4 O), Ga at 1.90 Å (5 O), In at 2.26 Å (6 O), In at 2.29 Å (6 O)", "moved_from_there_Å": 0.11, "spin_in_s,_p_and_d": {"r²SCAN": "0.010 0.075 0.000", "LAK": "0.009 0.076 0.000", "HSE06": "0.011 0.079 0.000"}, "isotropic_coupling_MHz": {"r²SCAN": -87, "LAK": -87, "HSE06": -93}, "principal_values_MHz": {"r²SCAN": [-72, -72, -116], "LAK": [-73, -74, -115], "HSE06": [-76, -77, -125]}}, {"nucleus": "¹⁷O of atom 79", "neighbours_(and_how_many_O_each_metal_has)": "Ga at 1.89 Å (4 O), In at 2.20 Å (5 O), In at 2.24 Å (5 O)", "from_the_defect_Å": 2.34, "in_the_perfect_film": "Ga at 1.84 Å (4 O), In at 2.24 Å (5 O), In at 2.32 Å (6 O), In at 2.41 Å (6 O)", "moved_from_there_Å": 0.44, "spin_in_s,_p_and_d": {"r²SCAN": "0.008 0.050 0.000", "LAK": "0.008 0.057 0.000", "HSE06": "0.009 0.048 0.000"}, "isotropic_coupling_MHz": {"r²SCAN": -76.7, "LAK": -78.1, "HSE06": -76.6}, "principal_values_MHz": {"r²SCAN": [-67.0, -67.1, -96.0], "LAK": [-68.1, -68.7, -97.5], "HSE06": [-66.6, -66.9, -96.4]}}, {"nucleus": "⁶⁹Ga of atom 28", "neighbours": "O at 1.88, 1.92, 1.96, 1.97 and 1.98 Å; nearest metal Ga at 2.87 Å", "from_the_defect_Å": 4.31, "in_the_perfect_film": "O at 1.87, 1.90, 1.96, 1.97 and 2.01 Å; nearest metal Ga at 2.87 Å", "moved_from_there_Å": 0.14, "spin_in_s,_p_and_d": {"r²SCAN": "0.004 0.000 0.001", "LAK": "0.004 0.000 0.001", "HSE06": "0.004 0.000 0.001"}, "isotropic_coupling_MHz": {"r²SCAN": 82.7, "LAK": 73.7, "HSE06": 73.1}, "principal_values_MHz": {"r²SCAN": [81.2, 82.0, 84.8], "LAK": [72.2, 73.2, 75.9], "HSE06": [71.6, 72.4, 75.4]}}, {"nucleus": "¹¹⁵In of atom 11", "neighbours": "O at 2.03, 2.11, 2.14, 2.20 and 2.36 Å; nearest metal Ga at 3.15 Å", "from_the_defect_Å": 2.75, "in_the_perfect_film": "O at 2.08, 2.12, 2.13, 2.16 and 2.24 Å; nearest metal In at 3.34 Å", "moved_from_there_Å": 0.63, "spin_in_s,_p_and_d": {"r²SCAN": "0.004 0.000 0.000", "LAK": "0.003 -0.001 0.000", "HSE06": "0.003 0.000 0.000"}, "isotropic_coupling_MHz": {"r²SCAN": 120, "LAK": 90, "HSE06": 94}, "principal_values_MHz": {"r²SCAN": [119, 120, 122], "LAK": [90, 90, 92], "HSE06": [93, 94, 96]}}], "ESR_pattern's_standard_deviation_mT": {"whole": {"r²SCAN": 315.9, "LAK": 307.1, "HSE06": 340.7}, "without_the_nucleus_that_adds_most": {"r²SCAN": 107.0, "LAK": 102.3, "HSE06": 115.4}}, "run_times": ["r²SCAN single point with spin, and hyperfine couplings, in VASP (170 atoms): 1,985 s on 16 vCPUs (AMD EPYC).", "LAK single point with spin, and hyperfine couplings, in VASP (170 atoms): 1,846 s on 16 vCPUs (Intel Xeon).", "HSE06 single point with spin, and hyperfine couplings, in VASP (170 atoms): 3,867 s on 32 vCPUs (Intel Xeon)."]}